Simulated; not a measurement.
{"formula": "MgMnFeO4", "space_group": "P4_122", "property": "orbital make-up of the electronic states", "method": {"name": "r²SCAN+U (U = 1.7 eV on Mn and 2.5 eV on Fe), with Löwdin's projections of the states", "program": "our DFT code", "known_error": "In our tests on eleven compounds of Cr to Ni, VASP's U, which acts on other orbitals than our DFT code's, gave the d states 1 to 9 points more of the valence edge, in one made the lowest empty state another band's, and moved the d states' centre up by up to 0.4 eV and the anion's p down by up to 0.6 in the five where those were compared, while another choice of orbitals often changes a share by 10 to 60% of itself."}, "notes": ["Our DFT code projects the states on free atoms' orbitals, made orthogonal by Löwdin's method, and our own script averages over energy, so counts and shares are approximate.", "A shell's centre is the mean energy of the middle 80% of its filled states, over all its element's atoms, and its marks are the means around their 10% and 90% points. Its count includes its share of the bonds, so a formally empty shell has one too.", "What a shell has below the lowest energy that is counted, as in the 2s bands of N, O and F, is left out, so its count can be short.", "Energies are from the valence-band top, and states are counted down to −12 eV. A shell may have gaps between its marks, so its centre is a mean and needn't be a level. Weight in a distant band can pull a mark far out, and the centre too.", "The U lowers the filled states of the shell that it acts on and raises the empty ones, so these figures depend on its size.", "The shares of the highest filled and the lowest empty state are means over any states that are degenerate with them. Those within 0.3 eV can differ, since a flatter band nearby can outweigh that state.", "The rest of the states lies in shells that aren't named, such as most elements' outer s, or in no orbital, as between the atoms. Most metals' empty p shells aren't projected on, so their neighbours' counts and shares take in part of that weight.", "The remaining notes are on the crystal's structure and ground state.", "In our tests on oxides, the gap in r²SCAN with a U missed measured ones by 0.5 eV on average, and was about as often too wide as too narrow.", "r²SCAN+U can choose the wrong magnetic order, or give one to a crystal that really has none."], "caution": "The crystal's structure or ground state is in some doubt; see the notes after the results.", "values": {"filled_shells": {"Mn 3d": {"electrons_per_atom": 4.9, "centre_eV": -4.04, "lower_mark_eV": -6.2, "upper_mark_eV": -1.4}, "Fe 3d": {"electrons_per_atom": 5.6, "centre_eV": -6.59, "lower_mark_eV": -7.8, "upper_mark_eV": -2.7}, "O 2p": {"electrons_per_atom": 5.2, "centre_eV": -3.82, "lower_mark_eV": -6.1, "upper_mark_eV": -1.7}}, "shares_within_0.3_eV_of_the_valence_band_top_percent": {"O 2p": 53, "Mn 3d": 39, "Fe 3d": 4, "the rest": 4}, "shares_within_0.3_eV_of_the_conduction_band_bottom_percent": {"Mn 3d": 49, "O 2p": 26, "Fe 3d": 13, "the rest": 12}, "shares_of_the_highest_filled_state_percent": {"O 2p": 57, "Mn 3d": 37, "Fe 3d": 2, "the rest": 3}, "shares_of_the_lowest_empty_state_percent": {"Mn 3d": 51, "O 2p": 19, "Fe 3d": 12, "the rest": 17}, "other_spins_edge_below_the_valence_band_top_eV": 0.68, "other_spins_edge_above_the_conduction_band_bottom_eV": 2.25, "top_and_bottom_have_opposite_spins": false}, "structure": {"cell": {"a": 5.857, "c": 8.847}, "sites": [["Mg", "4c", 0.2453, 0.2453, 0.375], ["Mn", "4a", 0, 0.2525, 0], ["Fe", "4b", 0.5, 0.2485, 0], ["O", "8d", 0.0287, 0.2436, 0.7525], ["O", "8d", 0.2447, 0.482, 0.9885]], "relaxed_in": "r²SCAN+U (U = 1.7 eV on Mn and 2.5 eV on Fe)", "starting_structure": "a calculated one from the Open Quantum Materials Database"}, "ground_state": {"method": "r²SCAN+U", "program": "our DFT code", "energy_above_hull_meV_per_atom": 37, "magnetic_order": "ferrimagnetic"}, "notes_on_the_results": {"notes": ["The remaining notes are on the crystal's structure and ground state.", "The electrons with a U may settle in several states, and this is the lowest that a search found in this cell."]}, "run_times": {"this_property": ["Our DFT code, r²SCAN+U single point with density of states (28 atoms, 100 k-points, 700-point k-mesh for the density of states, spin-polarised): 2.4 min on 16 vCPUs (AMD EPYC)."]}}